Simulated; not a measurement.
{"defect": "interstitial C", "place": "0.6 Å into the amorphous SiO₂ from interface 2, the C face, (000-1), of 4H-SiC under SiO₂", "stack": "SiO₂ on the polar faces of 4H-SiC (model 3)", "series": ["interstitial C in a stack of SiO₂ on the polar faces of 4H-SiC (model 3), by its depth at interface 2, the C face, (000-1), of 4H-SiC under SiO₂"], "model": "The clean cell has 280 atoms and is 11.1 × 11.1 Å in the plane. It repeats 15 Å of 4H-SiC and 12 Å of amorphous SiO₂, with no vacuum. In the plane the 4H-SiC has r²SCAN's lattice constant (a = 3.078 Å). The film is one small, fully bonded network of about 2.2 g/cm³, which stands in for the glass. Interface 1 has 11 Si–O bonds to the film, with one C adatom on a hollow between three Si (the H3 site). Interface 2 has six C–Si and three C–O bonds to the film. The cell is one of 48 networks that were annealed by switching bonds under a model of springs, with eight H atoms on chosen sorts of site. The learned potential PET-MAD relaxed the lowest, and r²SCAN chose among eight for a low energy, a clean gap, a small field in the channel and a usual density. The cell was aged until 47 anneals and pushes with PET-MAD proposed nothing that r²SCAN put 0.01 eV lower. r²SCAN then relaxed its atoms and its period. A real interface has many local structures, and this is only one.", "method": "Plane-wave PAW DFT in our DFT code, with waves that fade out about a cutoff of 510 eV and end at 561, the one k-point (¼, ¼, ¼) and 0.01 eV of Gaussian smearing. The meta-GGA r²SCAN and the screened hybrid HSE06 each relaxed all the atoms, at a fixed lattice. The learned potential PET-MAD, which knows no charge, relaxed 80 starts near this site and proposed 32 forms. Rough neutral single points, and then the relaxed states' orbitals, suggested which charges could be stable with the Fermi level between about -1.6 and 4.7 eV on HSE06's scale below. No charge past ±4 was tried, nor past ±2 in a cell that differs from the clean one only by an O atom or an added H. r²SCAN relaxed the likeliest forms, and some that were built by rule, with the charge +4, +3, +2, +1, 0, −1 or −2. In each charge that it held, it also relaxed any new form among the lowest two that another learned potential found from those forms and 32 or more distortions. That search had two rounds, whose starts and forms are counted together, repeats included. The second had more and other distortions, and handed up to twice as many forms to r²SCAN. HSE06 relaxed the lowest of them and further starts, with the charge +2, +1, 0, −1 or −2. Each charge's lowest state was then solved again, in every functional, with a free spin and a search for lower electronic states. A charge counts only if it stays at the defect. Its periodic images are removed by this study's own solution of Komsa and Pasquarello's model, with a Gaussian charge and a fitted dipole between layers of calculated permittivity, lined up at the far atoms. As a check, HSE06 relaxed each state again in a cell of twice the area, without that search. A layer's band edges are calculated apart, in the same functional on a k-mesh, and lined up by the potential at its inner atoms. They are the bulk material's, and lack a thin layer's confinement, though a monolayer's are those of the lone sheet. A crystal's have r²SCAN's shift from spin–orbit coupling, which nothing else has, and a glass's lie in the tails of its bands. No energy has vibrations or temperature.", "known_errors": "Against 10 measured levels of dangling bonds at Si and SiC under SiO₂, HSE06 was 0.58 eV off on average (28% of the gap). That failed our check, as it did no better between like cases than predicting no change. On Si its +1/0 levels were on average 0.31 eV too low (28%), and its 0/−1 levels 0.13 eV too high (12%). On SiC those of a C adatom over a second-layer C, which may not be the measured centre, were 2.01 eV too high (62%). On the hollow site, which was tried afterwards, its +1/0 level was 0.43 eV too low (13%), and its 0/−1 level 0.92 eV too high (28%). Against 46 measured levels of main-group defects in bulk crystals, placed in the middle of such stacks' channels, HSE06 gave a value for 43, and was 0.13 eV off on average (7% of the gap). That missed our marks, but beat predicting no change between like cases. Against 24 measured levels of transition metals placed likewise, HSE06 was 0.18 eV off on average (13% of the gap). That passed our check. Against 9 measured levels in insulators, which are less surely assigned, HSE06 gave a value for 7, and was 0.54 eV off on average (8% of the insulator's calculated gap), mostly too low. That missed our marks, but beat predicting no change between like cases. Against 36 measured valence offsets at insulators, HSE06 was 0.73 eV off on average (36% of their size), mostly too low. That missed our marks, but beat predicting no change between like cases. HSE06's isotropic hyperfine couplings were a median of 22% from 9 measured ones. That missed our marks, but beat predicting no change between like cases. This stack's HSE06 barrier for holes from 4H-SiC into amorphous SiO₂, at its (0001) face, is 0.30 eV (11%) under the median of 4 laboratories' measurements, which span 1.1 eV. This stack's HSE06 barrier for electrons from the valence edge of 4H-SiC into amorphous SiO₂, at its (0001) face, is 1.05 eV (18%) under one laboratory's measurement. A 4×4 k-mesh moved r²SCAN's formation energies of seven defects by up to 0.03 eV (about 1%) in a stack on Si that is 12 Å wide, and a Si vacancy's by 0.18 eV (about 5%) in one of 11 Å. The search for forms had one round unless the method says two, and it can miss a lower one, above all in a glass. After one round, a harder search put some charge over 0.1 eV lower in r²SCAN in 18 of 70 random defects, by 0.55 eV on average (19% of those formation energies) and up to 1.3. After two, a third round did so in 8 of 50 others, by 0.47 eV on average (23% of those formation energies) and up to 1.0. A state with fewer than two unpaired electrons had our DFT code's light search for lower electronic states, and its standard one lowered none of 180 such states. In 139 defects, VASP's r²SCAN levels on the same structures differed by 0.02 eV on average (0.8% of the first layer's HSE06 gap).", "notes": ["In HSE06 these atoms have left their sites in the clean stack, by up to 2.4 Å: in charge +2, Si201, O222 and O266; in charge +1, 0 and −1, O222. The energies and levels of such a charge include that rearrangement.", "In HSE06's charge +1 and −2 one of the stack's own H atoms has left its bond (C4–H185), which makes another defect. Its energy and levels include that reaction.", "In HSE06's charge −1 the added atom has pushed one of the stack's own over 2 Å away. The place given is the added atom's, and the trap may lie several Å from it.", "A cell of twice the area moves HSE06's energy of charge +2 by +0.22 eV and +1 by -0.23 eV, so the values aren't converged to better than that.", "The defect may have further levels in its own layer's wider gap, since a charge whose orbital lies in the bands of 4H-SiC can't be kept on it here.", "At a level outside the gap of 4H-SiC, one of the two charges would in time give its carrier to those bands. It stays at the defect here, since this thin cell's gap is wider or its own atoms hold it."], "conventions": "Edges, levels and orbitals count from each functional's own valence edge of 4H-SiC, where that layer comes nearest to the defect. A formation energy has the Fermi level there, and exchanges atoms with graphite. A solid element has its r²SCAN structure, a dense k-mesh, and no spin unless it's Cr, Mn, Fe, Co or Ni. Atoms keep their numbers in the clean stack. The near atoms' places count from the defect's centre, with z across the layers. Each is at its periodic image nearest that, so a bond may cross the cell's edge. An IAO charge is an atom's charge in our DFT code's intrinsic atomic orbitals. A distortion includes any shift of whole layers against each other, which so small a cell can exaggerate.", "band_edges_eV": {"HSE06": {"4H-SiC": {"valence": 0.0, "conduction": 3.13}, "amorphous SiO₂": {"valence": -2.62, "conduction": 4.85}}, "HISS": {"4H-SiC": {"valence": 0.0, "conduction": 3.67}, "amorphous SiO₂": {"valence": -2.98, "conduction": 5.56}}, "TASK": {"4H-SiC": {"valence": 0.0, "conduction": 2.96}, "amorphous SiO₂": {"valence": -2.41, "conduction": 6.08}}, "r²SCAN": {"4H-SiC": {"valence": 0.0, "conduction": 2.6}, "amorphous SiO₂": {"valence": -2.2, "conduction": 4.17}}, "G₀W₀ from HSE06, in the bulk crystal, on HSE06's scale, with no like correction to the defect's levels": {"known_error": "G₀W₀'s edges aren't shown to be better than the hybrids'. It has no vertex terms or vibrations, its gap of Si is 1.41 eV, or 26% over the 1.12 measured at room temperature, and a start from r²SCAN made seven crystals' gaps 6 to 15% narrower.", "4H-SiC": {"valence": -0.68, "conduction": 3.01}}}, "lowest held charges as the Fermi level rises through the gap of 4H-SiC": {"HSE06": ["+2", "+1", "0", "−1"], "HISS": ["+2", "+1", "0", "−1", "−2"], "TASK": ["+2", "+1", "0", "−1"], "r²SCAN": ["+1", "0", "−1"]}, "charge_transition_levels": [{"charges": "+2/+1", "eV": {"HSE06": 0.27, "HISS": 0.24, "TASK": 0.38, "r²SCAN": -0.07}, "against 4H-SiC": {"in the gap": ["HSE06", "HISS", "TASK"], "under the valence edge": ["r²SCAN"]}, "in_HSE06": {"both_charges_can_be_the_lowest": true, "mass_weighted_distortion_angstrom_root_u": 15.0, "note": "The two charges differ in their bonds, so the distortion and any relaxation energy include that rebonding, which may have a barrier.", "from the edges of 4H-SiC, eV": {"over_valence": 0.27, "under_conduction": 2.86}, "from the edges of amorphous SiO₂, eV": {"over_valence": 2.89, "under_conduction": 4.58}, "at the fixed atoms of charge +2": {"vertical_level_eV": 3.05, "relaxation_energy_eV": 2.77}, "eV in a cell of twice the area": -0.18}}, {"charges": "+1/0", "eV": {"HSE06": 0.86, "HISS": 1.22, "TASK": 0.81, "r²SCAN": 0.58}, "against 4H-SiC": {"in the gap": ["HSE06", "HISS", "TASK", "r²SCAN"]}, "in_HSE06": {"both_charges_can_be_the_lowest": true, "mass_weighted_distortion_angstrom_root_u": 12.9, "note": "The two charges differ in their bonds, so the distortion and any relaxation energy include that rebonding, which may have a barrier.", "from the edges of 4H-SiC, eV": {"over_valence": 0.86, "under_conduction": 2.28}, "from the edges of amorphous SiO₂, eV": {"over_valence": 3.48, "under_conduction": 4.0}, "at the fixed atoms of charge +1": {"vertical_level_eV": 2.34, "relaxation_energy_eV": 1.48}, "eV in a cell of twice the area": 1.07}}, {"charges": "0/−1", "eV": {"HSE06": 2.78, "HISS": 3.21, "TASK": 1.99, "r²SCAN": 2.26}, "against 4H-SiC": {"in the gap": ["HSE06", "HISS", "TASK", "r²SCAN"]}, "in_HSE06": {"both_charges_can_be_the_lowest": true, "mass_weighted_distortion_angstrom_root_u": 13.2, "note": "The two charges differ in their bonds, so the distortion and any relaxation energy include that rebonding, which may have a barrier.", "from the edges of 4H-SiC, eV": {"over_valence": 2.78, "under_conduction": 0.36}, "from the edges of amorphous SiO₂, eV": {"over_valence": 5.4, "under_conduction": 2.08}, "at the fixed atoms of charge 0": {"vertical_level_eV": 3.65}, "at the fixed atoms of charge −1": {"vertical_level_eV": 1.36, "relaxation_energy_eV": 1.42}, "eV in a cell of twice the area": 2.82}}, {"charges": "−1/−2", "eV": {"HSE06": 3.29, "HISS": 3.62, "TASK": 3.47, "r²SCAN": 2.85}, "against 4H-SiC": {"over the conduction edge": ["HSE06", "TASK", "r²SCAN"], "in the gap": ["HISS"]}, "in_HSE06": {"both_charges_can_be_the_lowest": true, "mass_weighted_distortion_angstrom_root_u": 23.1, "note": "The two charges differ in their bonds, so the distortion and any relaxation energy include that rebonding, which may have a barrier.", "from the edges of 4H-SiC, eV": {"over_valence": 3.29, "under_conduction": -0.15}, "from the edges of amorphous SiO₂, eV": {"over_valence": 5.9, "under_conduction": 1.57}, "eV in a cell of twice the area": 3.32}}], "U = E(q+1) + E(q−1) − 2E(q), in eV, by q": {"+1": {"HSE06": 0.58, "HISS": 0.98, "TASK": 0.43, "r²SCAN": 0.65}, "0": {"HSE06": 1.92, "HISS": 1.99, "TASK": 1.18, "r²SCAN": 1.68}, "−1": {"HSE06": 0.51, "HISS": 0.4, "TASK": 1.48, "r²SCAN": 0.59}}, "charge_states": [{"charge": "+2", "formation_energy_eV": {"HSE06": 1.78, "HISS": 1.56, "r²SCAN": 2.37}, "in_HSE06": {"net_spin_moment_mu_B": 0, "atoms": [{"atom": "C281", "bonds_angstrom": {"O222": 1.145, "C15": 1.323}, "bond_angles_degrees": [168.2], "iao_charge": 0.53}, {"atom": "C15", "bonds_angstrom": {"C281": 1.323, "Si29": 1.948, "Si28": 2.0, "Si30": 2.01}, "bond_angles_degrees": [93.5, 100.0, 110.5, 110.7, 111.4, 129.1], "iao_charge": -0.74, "iao_charge_in_the_clean_stack": -0.58}, {"atom": "O222", "bonds_angstrom": {"C281": 1.145}, "iao_charge": -0.24, "iao_charge_in_the_clean_stack": -0.68}, {"atom": "Si201", "bonds_angstrom": {"O266": 1.579, "O237": 1.598, "O245": 1.603, "O234": 1.84}, "bond_angles_degrees": [102.6, 104.3, 105.6, 106.5, 118.7, 120.0], "iao_charge": 1.82, "iao_charge_in_the_clean_stack": 1.81}], "new_bonds_angstrom": {"C15–C281": 1.32, "Si201–O234": 1.84, "O222–C281": 1.14}, "broken_bonds_angstrom": {"C15–O222": 2.46, "Si201–O222": 2.81}, "largest_move_of_a_host_atom_angstrom": {"within 5 Å": 1.84, "beyond": 1.04}, "localised_orbitals": [{"eV": 2.75, "spin": "both", "filling": 0.0, "share_on_the_near_atoms": 0.6, "largest_shares": {"C281": 0.21, "O222": 0.12, "C15": 0.07, "Si28": 0.05}}, {"eV": 3.0, "spin": "both", "filling": 0.0, "share_on_the_near_atoms": 0.68, "largest_shares": {"C281": 0.28, "O222": 0.14, "C15": 0.07, "Si29": 0.06}}], "included_correction_for_periodic_images_eV": 0.48, "near_atoms_angstrom": {"C281": [0.03, -0.35, 0.16], "O222": [0.57, -0.7, -0.79], "C15": [-0.39, -0.06, 1.38], "O245": [-2.01, 0.02, -1.29], "Si30": [1.45, 0.46, 2.02], "O251": [-0.15, 2.45, -1.21], "H185": [2.65, -0.83, 0.3], "Si29": [-1.73, 1.23, 1.95], "Si28": [-0.87, -1.89, 2.02], "Si201": [-1.34, -0.05, -2.74], "C4": [2.59, -0.84, 1.4], "H188": [0.43, -3.05, 0.29], "C1": [1.82, 2.13, 1.33], "O237": [0.02, 0.73, -3.04], "Si200": [0.85, 1.97, -2.38], "Si215": [-1.5, 3.06, -0.56], "O266": [-1.02, -1.59, -2.9], "O234": [-2.6, 0.71, -3.86]}}, "change of HSE06's formation energy in a cell of twice the area, eV": 0.22, "higher_forms_without_the_electronic_search": {"r²SCAN": [{"eV_higher": 0.27, "net_spin_moment_mu_B": 0, "new_bonds_angstrom": {"C15–C281": 1.27, "O222–C281": 1.2}, "broken_bonds_angstrom": {"C15–O222": 2.47}}, {"eV_higher": 0.31, "net_spin_moment_mu_B": 0, "new_bonds_angstrom": {"C4–C281": 1.41, "H185–C281": 1.09, "O222–C281": 1.3}, "broken_bonds_angstrom": {"C4–H185": 2.23, "C15–O222": 2.68}}, {"eV_higher": 0.5, "net_spin_moment_mu_B": 0, "new_bonds_angstrom": {"C15–C281": 1.36, "O222–C281": 1.31, "O245–C281": 1.4}, "broken_bonds_angstrom": {"C15–O222": 2.4}}, {"eV_higher": 0.53, "net_spin_moment_mu_B": 0, "new_bonds_angstrom": {"C15–C281": 1.3, "Si201–O268": 1.81, "O222–C281": 1.15}, "broken_bonds_angstrom": {"C15–O222": 2.44, "Si201–O222": 2.54}}, {"eV_higher": 0.69, "net_spin_moment_mu_B": 0, "new_bonds_angstrom": {"C4–C281": 1.26, "H185–C281": 1.08}, "broken_bonds_angstrom": {"C4–H185": 2.33}}, {"eV_higher": 1.07, "net_spin_moment_mu_B": 0, "new_bonds_angstrom": {"C1–C281": 1.24, "Si16–C281": 2.06, "Si197–C281": 1.83}, "broken_bonds_angstrom": {"C1–Si16": 2.4, "C1–Si197": 3.07}}]}}, {"charge": "+1", "formation_energy_eV": {"HSE06": 2.05, "HISS": 1.8, "r²SCAN": 2.31}, "in_HSE06": {"net_spin_moment_mu_B": 1, "atoms": [{"atom": "C281", "bonds_angstrom": {"H185": 1.093, "O222": 1.285, "C4": 1.407}, "bond_angles_degrees": [115.9, 119.7, 124.3], "iao_charge": 0.27}, {"atom": "C15", "bonds_angstrom": {"Si30": 1.824, "Si29": 1.826, "Si28": 1.844}, "bond_angles_degrees": [115.4, 116.2, 117.7], "iao_charge": -0.84, "iao_charge_in_the_clean_stack": -0.58}, {"atom": "C4", "bonds_angstrom": {"C281": 1.407, "Si30": 1.901, "Si21": 1.92, "Si18": 1.994}, "bond_angles_degrees": [101.0, 106.5, 107.5, 109.1, 109.6, 122.4], "iao_charge": -0.74, "iao_charge_in_the_clean_stack": -1.0}, {"atom": "H185", "bonds_angstrom": {"C281": 1.093}, "iao_charge": 0.21, "iao_charge_in_the_clean_stack": 0.21}, {"atom": "O222", "bonds_angstrom": {"C281": 1.285, "Si201": 1.682}, "bond_angles_degrees": [158.6], "iao_charge": -0.51, "iao_charge_in_the_clean_stack": -0.68}], "new_bonds_angstrom": {"C4–C281": 1.41, "H185–C281": 1.09, "O222–C281": 1.28}, "broken_bonds_angstrom": {"C4–H185": 2.22, "C15–O222": 2.69}, "largest_move_of_a_host_atom_angstrom": {"within 5 Å": 1.53, "beyond": 0.81}, "hirshfeld_spins": {"C15": 0.59}, "hyperfine_couplings_MHz": [{"atom": "C15", "isotope": "C-13", "isotropic": 100.5, "principal_values": [32.6, 32.8, 236.2]}, {"atom": "Si30", "isotope": "Si-29", "isotropic": 36.4, "principal_values": [35.2, 35.8, 38.3]}, {"atom": "Si29", "isotope": "Si-29", "isotropic": 33.6, "principal_values": [32.7, 33.0, 35.1]}, {"atom": "Si28", "isotope": "Si-29", "isotropic": 33.1, "principal_values": [32.1, 32.5, 34.7]}], "localised_orbitals": [{"eV": 2.04, "spin": "down", "filling": 0.0, "share_on_the_near_atoms": 0.83, "largest_shares": {"C281": 0.33, "O222": 0.12, "C4": 0.07, "C15": 0.07}}, {"eV": 2.07, "spin": "up", "filling": 0.0, "share_on_the_near_atoms": 0.87, "largest_shares": {"C281": 0.38, "O222": 0.13, "C4": 0.09, "H185": 0.08}}, {"eV": 2.28, "spin": "down", "filling": 0.0, "share_on_the_near_atoms": 0.67, "largest_shares": {"C15": 0.46}}], "included_correction_for_periodic_images_eV": 0.14, "near_atoms_angstrom": {"O222": [1.08, -0.71, -0.5], "Si201": [-0.17, -0.47, -1.6], "O245": [-1.48, -0.06, -0.78], "C15": [-0.39, -0.08, 1.66], "Si30": [1.32, 0.44, 2.01], "C281": [2.26, -0.97, -0.07], "O237": [0.5, 0.5, -2.68], "O251": [0.03, 2.51, -1.24], "Si28": [-0.84, -1.83, 2.01], "Si29": [-1.68, 1.17, 2.02], "C4": [2.55, -0.82, 1.3], "O266": [-0.54, -1.79, -2.32], "C1": [1.86, 2.12, 1.32], "H188": [0.41, -3.09, 0.31], "Si200": [1.04, 1.99, -2.38], "Si215": [-1.38, 2.93, -0.57], "H185": [2.97, -1.35, -0.82], "Si18": [2.13, -2.64, 1.99], "Si21": [4.32, -0.4, 1.93]}}, "change of HSE06's formation energy in a cell of twice the area, eV": -0.23, "higher_forms_without_the_electronic_search": {"r²SCAN": [{"eV_higher": 0.56, "net_spin_moment_mu_B": 1, "new_bonds_angstrom": {"C15–C281": 1.35, "O222–C281": 1.28}, "broken_bonds_angstrom": {"C15–O222": 2.42}}, {"eV_higher": 0.75, "net_spin_moment_mu_B": 1, "new_bonds_angstrom": {"C15–C281": 1.34, "Si30–C281": 1.83, "O222–C281": 1.28}, "broken_bonds_angstrom": {"C15–Si30": 2.67, "C15–O222": 2.38}}, {"eV_higher": 0.8, "net_spin_moment_mu_B": 1, "new_bonds_angstrom": {"C15–C281": 1.35, "O222–C281": 1.27}, "broken_bonds_angstrom": {"C15–O222": 2.43}}, {"eV_higher": 1.26, "net_spin_moment_mu_B": 1, "new_bonds_angstrom": {"C1–C281": 1.3, "Si16–C281": 2.05, "Si197–C281": 1.77}, "broken_bonds_angstrom": {"C1–Si197": 3.06}}, {"eV_higher": 1.61, "net_spin_moment_mu_B": 1, "new_bonds_angstrom": {"C15–C281": 1.44, "Si201–O234": 1.89, "O222–C281": 1.2}, "broken_bonds_angstrom": {"C15–O222": 2.43, "Si201–O222": 2.8}}]}}, {"charge": "0", "formation_energy_eV": {"HSE06": 2.91, "HISS": 3.03, "r²SCAN": 2.89}, "in_HSE06": {"net_spin_moment_mu_B": 0, "atoms": [{"atom": "C281", "bonds_angstrom": {"O222": 1.238, "C15": 1.45, "Si201": 1.83}, "bond_angles_degrees": [101.8, 117.7, 139.4], "iao_charge": 0.05}, {"atom": "C15", "bonds_angstrom": {"C281": 1.45, "Si29": 1.89, "Si30": 1.905, "Si28": 1.916}, "bond_angles_degrees": [93.5, 108.6, 112.6, 113.5, 113.7, 114.5], "iao_charge": -0.81, "iao_charge_in_the_clean_stack": -0.58}, {"atom": "O222", "bonds_angstrom": {"C281": 1.238}, "iao_charge": -0.45, "iao_charge_in_the_clean_stack": -0.68}, {"atom": "Si201", "bonds_angstrom": {"O266": 1.582, "O245": 1.606, "O237": 1.621, "C281": 1.83}, "bond_angles_degrees": [96.8, 105.4, 107.3, 108.7, 110.4, 124.7], "iao_charge": 1.67, "iao_charge_in_the_clean_stack": 1.81}], "new_bonds_angstrom": {"C15–C281": 1.45, "Si201–C281": 1.83, "O222–C281": 1.24}, "broken_bonds_angstrom": {"C15–O222": 2.3, "Si201–O222": 2.41}, "largest_move_of_a_host_atom_angstrom": {"within 5 Å": 1.24, "beyond": 0.2}, "localised_orbitals": [{"eV": 3.45, "spin": "both", "filling": 0.0, "share_on_the_near_atoms": 0.72, "largest_shares": {"C281": 0.31, "O222": 0.16, "C15": 0.05}}], "included_correction_for_periodic_images_eV": 0.0, "near_atoms_angstrom": {"C281": [0.0, 0.0, 0.0], "O222": [1.18, 0.24, -0.3], "C15": [-0.33, -0.08, 1.41], "Si201": [-0.73, -0.42, -1.63], "Si30": [1.43, 0.4, 1.97], "O266": [-0.11, -1.88, -1.73], "O237": [0.05, 0.51, -2.7], "O245": [-2.32, -0.5, -1.47], "Si29": [-1.68, 1.12, 1.95], "Si28": [-0.82, -1.85, 1.97], "H185": [2.71, -0.95, 0.38], "O251": [-0.03, 2.62, -1.27], "H188": [0.49, -3.04, 0.31], "Si200": [0.91, 1.86, -2.34], "C1": [1.87, 2.14, 1.38], "C4": [2.64, -0.92, 1.47], "Si215": [-1.45, 2.9, -0.57]}}, "change of HSE06's formation energy in a cell of twice the area, eV": -0.02, "higher_forms_without_the_electronic_search": {"HSE06": [{"eV_higher": 0.16, "net_spin_moment_mu_B": 0, "new_bonds_angstrom": {"C15–Si201": 1.88, "Si201–C281": 1.93, "O222–C281": 1.19, "O237–C281": 1.36}, "broken_bonds_angstrom": {"C15–O222": 3.82, "Si201–O222": 2.72, "Si201–O237": 2.86}}], "r²SCAN": [{"eV_higher": 0.19, "net_spin_moment_mu_B": 0, "new_bonds_angstrom": {"C15–Si201": 1.87, "Si201–C281": 1.93, "O222–C281": 1.2, "O237–C281": 1.37}, "broken_bonds_angstrom": {"C15–O222": 3.85, "Si201–O222": 2.73, "Si201–O237": 2.86}}, {"eV_higher": 0.38, "net_spin_moment_mu_B": 0, "new_bonds_angstrom": {"C15–C281": 1.4, "Si202–C281": 2.12, "O222–C281": 1.3}, "broken_bonds_angstrom": {"C15–O222": 2.28}}, {"eV_higher": 0.52, "net_spin_moment_mu_B": 0, "new_bonds_angstrom": {"C4–C281": 1.42, "H185–C281": 1.09, "O222–C281": 1.3}, "broken_bonds_angstrom": {"C4–H185": 2.21, "C15–O222": 2.7}}, {"eV_higher": 0.79, "net_spin_moment_mu_B": 0, "new_bonds_angstrom": {"C15–C281": 1.38, "Si30–C281": 1.91, "O222–C281": 1.37}, "broken_bonds_angstrom": {"C15–O222": 2.37}}, {"eV_higher": 1.1, "net_spin_moment_mu_B": 0, "new_bonds_angstrom": {"C4–C281": 1.44, "H185–C281": 1.09, "Si197–C281": 2.05}, "broken_bonds_angstrom": {"C4–H185": 2.18}}, {"eV_higher": 1.42, "net_spin_moment_mu_B": 0, "new_bonds_angstrom": {"C15–C281": 1.35, "Si30–C281": 1.8, "O222–C281": 1.31}, "broken_bonds_angstrom": {"C15–Si30": 2.82, "C15–O222": 2.31}}]}}, {"charge": "−1", "formation_energy_eV": {"HSE06": 5.68, "HISS": 6.24, "r²SCAN": 5.14}, "in_HSE06": {"net_spin_moment_mu_B": 1, "atoms": [{"atom": "C281", "bonds_angstrom": {"O245": 1.383, "C15": 1.487, "Si201": 1.831}, "bond_angles_degrees": [104.7, 119.4, 135.8], "iao_charge": -0.2}, {"atom": "C15", "bonds_angstrom": {"C281": 1.487, "Si29": 1.889, "Si28": 1.902, "Si30": 1.914}, "bond_angles_degrees": [100.0, 108.8, 109.6, 110.3, 111.9, 115.9], "iao_charge": -0.77, "iao_charge_in_the_clean_stack": -0.58}, {"atom": "O222", "bonds_angstrom": {"Si201": 1.624, "Si200": 1.757}, "bond_angles_degrees": [89.8], "iao_charge": -0.94, "iao_charge_in_the_clean_stack": -0.68}, {"atom": "Si201", "bonds_angstrom": {"O237": 1.605, "O266": 1.617, "O222": 1.624, "C281": 1.831}, "bond_angles_degrees": [92.6, 109.4, 109.4, 110.7, 116.5, 117.2], "iao_charge": 1.62, "iao_charge_in_the_clean_stack": 1.81}, {"atom": "O245", "bonds_angstrom": {"C281": 1.383, "Si202": 1.64}, "bond_angles_degrees": [124.6], "iao_charge": -0.62, "iao_charge_in_the_clean_stack": -0.91}], "new_bonds_angstrom": {"C15–C281": 1.49, "Si200–O222": 1.76, "Si201–C281": 1.83, "O245–C281": 1.38}, "broken_bonds_angstrom": {"C15–O222": 3.57, "Si201–O245": 2.56}, "largest_move_of_a_host_atom_angstrom": {"within 5 Å": 2.37, "beyond": 0.87}, "hirshfeld_spins": {"C281": 0.5, "O245": 0.12}, "hyperfine_couplings_MHz": [{"atom": "C281", "isotope": "C-13", "isotropic": 82.3, "principal_values": [12.7, 14.3, 219.8]}, {"atom": "Si28", "isotope": "Si-29", "isotropic": -81.4, "principal_values": [-93.7, -76.1, -74.3]}, {"atom": "O245", "isotope": "O-17", "isotropic": -19.8, "principal_values": [-57.4, -2.2, 0.3]}, {"atom": "Si29", "isotope": "Si-29", "isotropic": -46.7, "principal_values": [-55.0, -42.9, -42.3]}], "localised_orbitals": [{"eV": 1.79, "spin": "up", "filling": 1.0, "share_on_the_near_atoms": 0.89, "largest_shares": {"C281": 0.46, "O245": 0.12, "C15": 0.09}}], "included_correction_for_periodic_images_eV": 0.15, "near_atoms_angstrom": {"C281": [-0.63, -0.38, -0.16], "C15": [-0.45, -0.13, 1.3], "Si201": [0.47, -0.6, -1.6], "O245": [-1.91, -0.55, -0.66], "Si30": [1.31, 0.4, 1.84], "O222": [1.83, 0.27, -1.42], "O251": [0.02, 2.4, -1.33], "H185": [2.61, -0.89, 0.25], "Si29": [-1.7, 1.12, 1.96], "O237": [-0.04, 0.33, -2.81], "Si28": [-0.86, -1.86, 1.99], "O266": [0.65, -2.18, -1.9], "Si200": [1.11, 1.59, -2.32], "C4": [2.56, -0.89, 1.35], "C1": [1.83, 2.12, 1.27], "H188": [0.41, -3.06, 0.31], "Si215": [-1.34, 2.84, -0.63], "Si202": [-3.14, 0.52, -0.45]}}, "change of HSE06's formation energy in a cell of twice the area, eV": 0.02, "higher_forms_without_the_electronic_search": {"HSE06": [{"eV_higher": 0.09, "net_spin_moment_mu_B": 1, "new_bonds_angstrom": {"C15–C281": 1.45, "Si202–C281": 1.95, "O222–C281": 1.36}, "broken_bonds_angstrom": {"C15–O222": 2.31}}], "r²SCAN": [{"eV_higher": 0.13, "net_spin_moment_mu_B": 1, "new_bonds_angstrom": {"C15–C281": 1.45, "Si202–C281": 1.96, "O222–C281": 1.37}, "broken_bonds_angstrom": {"C15–O222": 2.33}}, {"eV_higher": 0.31, "net_spin_moment_mu_B": 1, "new_bonds_angstrom": {"C15–C281": 1.47, "Si30–O222": 1.99, "Si201–C281": 1.76, "O222–C281": 1.34}, "broken_bonds_angstrom": {"C15–O222": 2.3, "Si201–O222": 2.44}}, {"eV_higher": 0.85, "net_spin_moment_mu_B": 1, "new_bonds_angstrom": {"C1–C281": 1.44, "C15–Si201": 2.1, "Si197–C281": 1.79, "Si200–O222": 1.9, "O222–C281": 1.39}, "broken_bonds_angstrom": {"C1–Si197": 2.88, "C15–O222": 2.75}}, {"eV_higher": 0.96, "net_spin_moment_mu_B": 1, "new_bonds_angstrom": {"C4–C281": 1.5, "H185–C281": 1.09, "Si197–C281": 1.96}, "broken_bonds_angstrom": {"C4–H185": 2.24}}, {"eV_higher": 1.27, "net_spin_moment_mu_B": 1, "new_bonds_angstrom": {"C15–C281": 1.58, "H188–C281": 1.11, "Si200–O222": 1.75, "Si201–C281": 1.88, "O245–C281": 1.43}, "broken_bonds_angstrom": {"C14–H188": 2.28, "C15–O222": 3.59, "Si201–O245": 2.6}}]}}, {"charge": "−2", "formation_energy_eV": {"HSE06": 8.97, "HISS": 9.85, "r²SCAN": 7.99}, "in_HSE06": {"net_spin_moment_mu_B": 0, "atoms": [{"atom": "C281", "bonds_angstrom": {"H185": 1.091, "C4": 1.575, "Si197": 1.886, "Si196": 2.145}, "bond_angles_degrees": [100.2, 102.1, 111.1, 112.6, 113.8, 117.3], "iao_charge": -0.74}, {"atom": "C4", "bonds_angstrom": {"C281": 1.575, "Si21": 1.854, "Si18": 1.859, "Si30": 1.877}, "bond_angles_degrees": [91.5, 108.4, 108.6, 112.0, 115.1, 119.7], "iao_charge": -0.8, "iao_charge_in_the_clean_stack": -1.0}, {"atom": "H185", "bonds_angstrom": {"C281": 1.091}, "iao_charge": 0.18, "iao_charge_in_the_clean_stack": 0.21}, {"atom": "Si197", "bonds_angstrom": {"O258": 1.621, "O255": 1.661, "C281": 1.886, "C1": 1.962}, "bond_angles_degrees": [100.8, 102.1, 112.4, 113.1, 113.6, 113.8], "iao_charge": 1.49, "iao_charge_in_the_clean_stack": 1.64}, {"atom": "O235", "bonds_angstrom": {"C2": 1.448, "Si17": 1.773}, "bond_angles_degrees": [67.5], "iao_charge": -0.73, "iao_charge_in_the_clean_stack": -0.66}], "new_bonds_angstrom": {"C4–C281": 1.57, "Si17–O235": 1.77, "H185–C281": 1.09, "Si196–C281": 2.14, "Si197–C281": 1.89}, "broken_bonds_angstrom": {"C4–H185": 2.23, "Si197–O235": 3.63}, "largest_move_of_a_host_atom_angstrom": {"within 5 Å": 1.15, "beyond": 0.98}, "included_correction_for_periodic_images_eV": 0.42, "near_atoms_angstrom": {"O222": [-0.15, 0.15, 0.02], "C15": [-0.37, -0.11, 1.43], "Si201": [-0.73, -0.52, -1.32], "O266": [-0.14, -1.99, -1.45], "Si30": [1.37, 0.33, 2.05], "O237": [-0.08, 0.39, -2.5], "O245": [-2.34, -0.63, -1.23], "Si29": [-1.71, 1.1, 1.96], "Si28": [-0.84, -1.88, 1.97], "H185": [2.48, -1.21, -0.79], "C1": [1.85, 1.96, 1.29], "Si200": [0.75, 1.78, -2.29], "O251": [-0.19, 2.72, -1.37], "Si197": [2.83, 1.19, -0.23], "C4": [2.64, -0.89, 1.41], "H188": [0.48, -3.08, 0.33], "C281": [3.1, -0.67, -0.08], "O258": [2.22, 1.61, -1.67], "Si215": [-1.6, 2.86, -0.58], "Si18": [2.17, -2.6, 1.98], "O255": [4.37, 1.76, 0.03], "Si21": [4.31, -0.39, 2.05], "Si196": [5.08, -1.3, -0.61], "O235": [3.26, 4.76, 0.27], "C2": [3.87, 4.25, 1.48], "Si17": [2.58, 5.5, 1.74]}}, "change of HSE06's formation energy in a cell of twice the area, eV": 0.05, "higher_forms_without_the_electronic_search": {"r²SCAN": [{"eV_higher": 0.32, "net_spin_moment_mu_B": 0, "new_bonds_angstrom": {"C15–C281": 1.56, "Si200–O222": 1.77, "Si201–C281": 1.82, "O245–C281": 1.52}, "broken_bonds_angstrom": {"C15–O222": 3.5, "Si201–O245": 2.42}}, {"eV_higher": 0.35, "net_spin_moment_mu_B": 0, "new_bonds_angstrom": {"C15–C281": 1.58, "H188–C281": 1.1, "Si200–O222": 1.74, "Si201–C281": 1.87, "O245–C281": 1.44}, "broken_bonds_angstrom": {"C14–H188": 2.23, "C15–O222": 3.59, "Si201–O245": 2.6}}, {"eV_higher": 0.44, "net_spin_moment_mu_B": 0, "new_bonds_angstrom": {"C15–C281": 1.55, "Si200–O222": 1.79, "Si201–C281": 1.78, "O222–C281": 1.5}, "broken_bonds_angstrom": {"C15–O222": 2.53, "Si201–O222": 2.32}}, {"eV_higher": 1.5, "net_spin_moment_mu_B": 0, "new_bonds_angstrom": {"C1–C281": 1.45, "C15–Si201": 2.16, "Si197–C281": 1.77, "Si200–O222": 1.89, "O222–C281": 1.48}, "broken_bonds_angstrom": {"C1–Si197": 2.86, "C15–O222": 2.72}}]}}], "to_add_to_HSE06's_formation_energies_eV": {"with C from 4H-SiC that is in equilibrium with the element Si": 0.55}, "charges_tried_and_not_held": {"r²SCAN": {"+4": "a hole lay in the stack's own filled states, wholly or in part", "+3": "a hole lay in the stack's own filled states, wholly or in part"}}, "agreement_of_the_functionals": {"formation_energies_of_one_sign": "5 of 5"}, "run_times": ["r²SCAN relaxation in our DFT code, 57 runs (280 to 281 atoms): 40 to 1,195 s each on 16 vCPUs (AMD EPYC, AMD EPYC 9755, Intel Xeon, Intel Xeon 6975P-C).", "search of the defect's forms with the learned potential PET-MAD, 2 runs (281 atoms): 733 to 925 s each on 16 vCPUs (AMD EPYC, Intel Xeon).", "r²SCAN single point with a search for lower states in our DFT code, 9 runs (280 to 281 atoms): 90 to 397 s each on 16 vCPUs (AMD EPYC, AMD EPYC 9755, Intel Xeon, Intel Xeon 6975P-C).", "r²SCAN rough single points on the proposed forms in our DFT code, 8 runs (281 atoms): 82 to 247 s each on 16 vCPUs (AMD EPYC, Intel Xeon, Intel Xeon 6975P-C).", "relaxations with a learned potential, and not DFT, 10 runs (281 atoms): 9 to 20 s each on one shared H100.", "HSE06 relaxation in our DFT code, 8 runs (280 to 281 atoms): 263 to 2,370 s each on 16 vCPUs (AMD EPYC, Intel Xeon).", "HSE06 single point with a search for lower states in our DFT code (280 atoms): 31 s on one H200.", "HSE06 single point with a search for lower states in our DFT code, 9 runs (281 atoms): 473 to 3,375 s each on 32 vCPUs (AMD EPYC, Intel Xeon).", "HISS single point with a search for lower states in our DFT code, 5 runs (281 atoms): 557 to 1,422 s each on 32 vCPUs (AMD EPYC, Intel Xeon).", "HISS single point with a search for lower states in our DFT code (280 atoms): 70 s on one H200.", "TASK single point with a search for lower states in our DFT code, 6 runs (280 to 281 atoms): 89 to 179 s each on 16 vCPUs (AMD EPYC).", "HSE06 relaxation in our DFT code (560 atoms): 70 s on one H200.", "HSE06 relaxation in our DFT code, 5 runs (561 atoms): 39 to 89 s each on one H100."]}